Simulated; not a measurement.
{"formula": "Y4GeAsSe2", "space_group": "P2/m", "property": "relaxed structure and formation energy", "method": {"name": "r²SCAN", "program": "dft", "known_error": "On compounds other than oxides and halides in our tests, it missed measured formation enthalpies by 0.06 eV per atom and volumes by 1.6% on average. Its competing phases and elements may have used any of our builds. Put on one zero, their energies agreed within 0.13 meV per atom in nine of ten, but about one magnetic run in fifty ended in another state."}, "notes": ["A learned potential took the relaxation's first steps, and DFT finished it. No distortion of lower symmetry was looked for, except any that an order of spins or orbitals brings, so the crystal may be unstable against one.", "The hull is built from a list of measured and predicted phases of these elements, in the same method. Most of those were relaxed by a learned potential and then loosely by DFT, which in a few left the potential's cell as it was.", "In our tests the cohesive energies of 22 transition metals missed by 0.4 eV per atom on average, and a compound carries its elements' errors in proportion.", "The states at the Fermi level are averaged over about 0.1 eV.", "A label such as Y1 counts that element's sites, in the structure's order.", "The formation energy is relative to hcp Y (ferromagnetic in r²SCAN, unlike the real metal; the moments lower that metal by about 40 meV per Y atom), diamond Ge, black As (not its usual form) and trigonal Se.", "Our list of phases has no other structure of this formula, so none was compared."], "structure": {"cell": {"a": 7.128, "b": 4.118, "c": 7.143, "beta": 109.41}, "sites": [["Y", "2m", 0.2514, 0, 0.7639], ["Y", "2n", 0.2427, 0.5, 0.2362], ["Ge", "1a", 0, 0, 0], ["As", "1e", 0.5, 0.5, 0], ["Se", "1f", 0, 0.5, 0.5], ["Se", "1g", 0.5, 0, 0.5]], "relaxed_in": "r²SCAN", "before_relaxation": {"source": "a calculated one from the Alexandria database", "space_group": "P2/m", "cell": {"a": 7.145, "b": 4.126, "c": 7.159, "beta": 109.38}, "sites": [["Y", "2m", 0.2516, 0, 0.7631], ["Y", "2n", 0.2433, 0.5, 0.2372], ["Ge", "1a", 0, 0, 0], ["As", "1e", 0.5, 0.5, 0], ["Se", "1f", 0, 0.5, 0.5], ["Se", "1g", 0.5, 0, 0.5]]}}, "values": {"formation_energy_eV_per_atom": -1.827, "energy_above_hull_meV_per_atom": 0, "cohesive_energy_eV_per_atom": 5.36, "band_gap_eV": 0.0, "states_at_fermi_level_per_eV_per_atom": 0.22, "unenhanced_sommerfeld_coefficient_mJ_per_K2_per_mol_of_atoms": 0.51, "density_g_per_cm3": 5.55, "volume_Å3_per_atom": 24.72, "magnetic_order": "none", "dimensions_of_bonding": 3, "is_polar": false, "nearest_neighbours_Å": {"Y–Ge": 2.84, "Y–As": 2.87, "Y–Se": 2.95}, "neighbours": {"Y1": "1 Ge at 2.84 Å, 2 As at 2.87 Å and 3 Se (2 at 2.96 and 1 at 2.99 Å)", "Y2": "2 Ge at 2.85 Å, 1 As at 2.88 Å and 3 Se (1 at 2.95 and 2 at 2.98 Å)", "Ge": "6 Y (2 at 2.84 and 4 at 2.85 Å) [octahedron]", "As": "6 Y (4 at 2.87 and 2 at 2.88 Å)", "Se1": "6 Y (2 at 2.95 and 4 at 2.96 Å)", "Se2": "6 Y (4 at 2.98 and 2 at 2.99 Å)"}, "shortest_distances_of_other_pairs_Å": {"Y–Y": 3.95}, "lowest_mixture_of_other_formulas": [{"formula": "Y3GeSe2", "space_group": "Immm", "share_of_atoms": 0.5, "formation_energy_eV_per_atom": -1.82, "structure_is_from": "OQMD"}, {"formula": "Y6As5Se", "space_group": "C2/m", "share_of_atoms": 0.25, "formation_energy_eV_per_atom": -1.903, "structure_is_from": "Alexandria"}, {"formula": "Y6Ge2AsSe3", "space_group": "C2/m", "share_of_atoms": 0.25, "formation_energy_eV_per_atom": -1.767, "structure_is_from": "Alexandria"}], "energy_above_that_mixture_meV_per_atom": 0}, "notes_on_the_results": {"notes": ["Through its 2 As and 3 Se, Y1 shares edges with 8 Y, and corners with 9 Y (Y–As/Se–Y 87 to 180°). Through its 1 As and 3 Se, Y2 shares edges with 5 Y, and corners with 10 Y (Y–As/Se–Y 87 to 180°). That count leaves out Ge.", "No lower state came from starting with parallel spins."]}, "run_times": {"relaxation_and_ground_state": ["The learned potential PET-MAD, first guess at the structure, which DFT may not use (8 atoms): 11 s on 4 vCPUs (Intel Xeon).", "r²SCAN single point, 4 runs (8 atoms): from 13 s (54 k-points, spin-polarised) to 26 s (168 k-points, spin-polarised, light settings) on 4 vCPUs (Intel Xeon), summing to 74 s.", "r²SCAN single point (8 atoms, 420 k-points): 14 s on 16 vCPUs (Intel Xeon).", "r²SCAN relaxation (8 atoms, 224 k-points, 4 steps): 22 s on 16 vCPUs (Intel Xeon).", "r²SCAN single point with band energies (8 atoms, 240 k-points, bands at 324 k-points): 8 s on 16 vCPUs (Intel Xeon).", "Together these used 17 vCPU-minutes."]}}